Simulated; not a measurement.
{"formula": "BiSe2", "space_group": "C2/m", "property": "band gap under pressure", "method": {"name": "r²SCAN+rVV10, from cells of slightly less and more volume with the shape and atoms relaxed, at 0 K", "program": "dft", "known_error": "In our tests of r²SCAN on nine mostly stiff crystals without moments, the gap's dE/d ln V was on average 1.0 eV from the measured one and its dE/dP 7 meV per GPa, though a soft crystal's error per GPa can be many times that."}, "notes": ["Its molecules, chains or layers are only weakly bound to one another, so the modulus, and any slope per GPa, is rough.", "The remaining notes are on the crystal's structure and ground state.", "A crystal with this formula and space group has been made, but this one began from another, predicted structure, and needn't have the same arrangement of atoms.", "The ground state's two gaps alone don't show whether spin–orbit coupling has inverted the bands.", "Without spin–orbit coupling, the gap in r²SCAN+rVV10 of a compound of Pb, Bi or Po can be far wider than the real one, as it is in PbTe and Bi₂Te₃.", "With spin–orbit coupling a gap in r²SCAN+rVV10 is usually too narrow, unless the bands are inverted, so it needn't be nearer the real one than the gap without."], "caution": "Some of these results are doubtful; see the notes after them.", "structure": {"cell": {"a": 10.944, "b": 4.174, "c": 9.276, "beta": 127.7}, "sites": [["Bi", "4i", 0.0419, 0, 0.3251], ["Se", "4i", 0.3126, 0, 0.3795], ["Se", "4i", 0.4181, 0, 0.0426]], "relaxed_in": "r²SCAN+rVV10", "starting_structure": "a calculated one from the Alexandria database"}, "values": {"gap_slope_with_pressure_meV_per_GPa": -78.8, "gap_slope_with_log_volume_eV": 2.42, "least_direct_gap_slope_with_log_volume_eV": 2.61, "hydrostatic_bulk_modulus_GPa": 30.6}, "ground_state": {"method": "r²SCAN+rVV10", "program": "dft", "energy_above_hull_meV_per_atom": 41, "band_gap_eV": 0.51, "band_gap_with_spin_orbit_eV": 0.15, "magnetic_order": "none"}, "notes_on_the_results": {"notes": ["With 2% less and more volume (steps of 0.02 in ln V), and the shape and atoms relaxed, the pressure changes by +0.66 and −0.57 GPa, which is a bulk modulus of 30.6 GPa. Each 1% of volume changes a by 0.41%, b by 0.25% and c by 0.17%, and the angles too.", "The r²SCAN+rVV10 gap changes by −47 meV when squeezed and by +50 meV when stretched, so dE/d ln V is 2.42 eV and dE/dP is −78.8 meV per GPa.", "The least direct gap changes by −50 meV when squeezed and by +54 meV when stretched, so its dE/d ln V is 2.61 eV and its dE/dP is −85.1 meV per GPa.", "Spin–orbit coupling more than halves the gap in r²SCAN+rVV10, so these values, which leave it out, may be far off.", "The remaining notes are on the crystal's structure and ground state.", "Another structure of this formula, one from the Materials Project in space group C2/m too but with its atoms arranged differently, lies 26 meV per atom below the crystal."]}, "run_times": {"this_property": ["r²SCAN+rVV10 relaxation in a fixed cell, 7 runs (6 atoms, 240 k-points): from 8 s (1 step) to 26 s (6 steps) on 16 vCPUs (AMD EPYC), summing to 1.9 min.", "r²SCAN+rVV10 single point with band energies, 3 runs (6 atoms, 160 k-points, bands at 78 k-points): 15 to 19 s each on 4 vCPUs (AMD EPYC), summing to 51 s.", "Together these used 34 vCPU-minutes."]}}